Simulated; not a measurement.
{"formula": "Ca2Rh3Sb", "space_group": "R-3m", "property": "relaxed structure and formation energy", "method": {"name": "r²SCAN", "program": "dft", "known_error": "On alloys and other crystals with few anions or none in our tests, it missed measured formation enthalpies by 0.05 eV per atom and volumes by 1.5% on average. Its competing phases and elements may have used any of our builds. Put on one zero, their energies agreed within 0.13 meV per atom in nine of ten, but about one magnetic run in fifty ended in another state."}, "notes": ["A learned potential took the relaxation's first steps, and DFT finished it. No distortion of lower symmetry was looked for, except any that an order of spins or orbitals brings, so the crystal may be unstable against one.", "The values with spin–orbit coupling rest on a further run, with no atom moved. All the others leave it out.", "The hull is built from a list of measured and predicted phases of these elements, in the same method. Most of those were relaxed by a learned potential and then loosely by DFT, which in a few left the potential's cell as it was.", "In our tests the cohesive energies of 22 transition metals missed by 0.4 eV per atom on average, and a compound carries its elements' errors in proportion.", "The states at the Fermi level are averaged over about 0.1 eV.", "The formation energy is relative to fcc Ca, fcc Rh and rhombohedral Sb.", "Our list of phases has no other structure of this formula, so none was compared."], "values": {"formation_energy_eV_per_atom": -0.69, "energy_above_hull_meV_per_atom": 0, "cohesive_energy_eV_per_atom": 4.53, "band_gap_eV": 0.0, "states_at_fermi_level_per_eV_per_atom": 0.52, "unenhanced_sommerfeld_coefficient_mJ_per_K2_per_mol_of_atoms": 1.22, "density_g_per_cm3": 7.43, "volume_Å3_per_atom": 19.03, "magnetic_order": "none", "formation_energy_with_spin_orbit_eV_per_atom": -0.686, "band_gap_with_spin_orbit_eV": 0.0, "states_at_fermi_level_with_spin_orbit_per_eV_per_atom": 0.53, "dimensions_of_bonding": 3, "is_polar": false, "nearest_neighbours_Å": {"Rh–Sb": 2.64, "Ca–Rh": 3.05}, "neighbours": {"Ca": "9 Rh (3 at 3.05 and 6 at 3.23 Å), 4 Ca (1 at 3.16 and 3 at 3.40 Å) and 3 Sb at 3.29 Å", "Rh": "2 Sb at 2.64 Å, 4 Rh at 2.81 Å and 6 Ca (2 at 3.05 and 4 at 3.23 Å)", "Sb": "6 Rh at 2.64 Å and 6 Ca at 3.29 Å [icosahedron]"}, "lowest_mixture_of_other_formulas": [{"formula": "CaRh2", "space_group": "P6_3/mmc", "share_of_atoms": 0.477, "formation_energy_eV_per_atom": -0.448, "structure_is_by_analogy": true}, {"formula": "Ca3Rh2Sb2", "space_group": "Pbcm", "share_of_atoms": 0.265, "formation_energy_eV_per_atom": -0.971, "structure_is_from": "Alexandria"}, {"formula": "Ca4Rh7Sb6", "space_group": "Im-3m", "share_of_atoms": 0.258, "formation_energy_eV_per_atom": -0.829, "structure_is_from": "Alexandria"}], "energy_above_that_mixture_meV_per_atom": -5}, "structure": {"cell": {"a": 5.626, "c": 12.497}, "sites": [["Ca", "6c", 0, 0, 0.3737], ["Rh", "9d", 0.5, 0, 0.5], ["Sb", "3a", 0, 0, 0]], "relaxed_in": "r²SCAN", "before_relaxation": {"source": "a calculated one from the Alexandria database", "space_group": "R-3m", "cell": {"a": 5.672, "c": 12.593}, "sites": [["Ca", "6c", 0, 0, 0.3736], ["Rh", "9d", 0.5, 0, 0.5], ["Sb", "3a", 0, 0, 0]]}}, "notes_on_the_results": {"notes": ["The relaxed crystal is itself among the listed phases, one from Alexandria.", "No lower state came from starting with parallel spins."]}, "run_times": {"relaxation_and_ground_state": ["The learned potential PET-MAD, first guess at the structure, which DFT may not use (6 atoms): 12 s on 4 vCPUs (AMD EPYC).", "r²SCAN single point, 5 runs (6 atoms): from 7 s (80 k-points, spin-polarised) to 12 s (7×7×7 k-mesh, spin-polarised, light settings) on 4 vCPUs (AMD EPYC), summing to 48 s.", "r²SCAN relaxation (6 atoms, 7×7×7 k-mesh, 5 steps): 12 s on 4 vCPUs (AMD EPYC).", "r²SCAN single point with band energies (6 atoms, 500 k-points, bands at 247 k-points): 23 s on 4 vCPUs (AMD EPYC).", "r²SCAN single point with density of states (6 atoms, 175 k-points, 1,400-point k-mesh for the density of states): 10 s on 4 vCPUs (AMD EPYC).", "r²SCAN+SOC single point with density of states (6 atoms, 175 k-points, 1,400-point k-mesh for the density of states): 14 s on 16 vCPUs (AMD EPYC).", "Together these used 11 vCPU-minutes."]}}